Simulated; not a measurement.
{"series": "Ta adatoms on faces of Ir", "what_changes": "the face", "about": "These values are gathered from the members' own records, and the series may have further members that aren't given here. A pair of members is compared in the methods that have both. The methods disagree on it if two put it in opposite orders, each by more than any stated margin, and it's otherwise too close to tell if one is within that margin. Signs are counted likewise. A percentage is null where the mean size is within the margin. Agreement between methods doesn't show that they're right.", "quantities": [{"quantity": "barrier for hopping, in the easiest direction, in eV", "methods_and_checks": ["Plane-wave PAW in the DFT code. Sites and paths were searched on a learned potential that was corrected to each member's first method, and were converged in every semilocal one, while any hybrid's values are single points. A barrier for hopping is the highest saddle on the lowest route that was found from the adatom's lowest site to a copy of it, less that site's energy. On flat faces, mostly of metals, r²SCAN+rVV10's barriers have a median error of 26% against 87 measurements, which misses our mark of 20%."], "members": [{"member": "Ir(100)", "r²SCAN+rVV10": 1.592, "PBEsol": 1.555, "RPBE": 1.457}, {"member": "Ir(110)", "note": "Its own record lists a doubt.", "PBEsol": 0.866, "r²SCAN+rVV10": 0.887, "RPBE": 0.799}, {"member": "Ir(111)", "r²SCAN+rVV10": 0.58, "PBEsol": 0.586, "RPBE": 0.556}], "agreement": {"margin": 0.02, "all methods": {"on_each_member's_sign": {"agree": 3, "disagree": 0}, "on_each_pair's_order": {"agree": 3, "disagree": 0}}, "PBEsol against r²SCAN+rVV10": {"on_each_member's_sign": {"agree": 3, "disagree": 0}, "on_each_pair's_order": {"agree": 3, "disagree": 0}, "mean_difference": -0.0173, "mean_absolute_difference_as_percent_of_the_mean_size": 2.1, "mean_absolute_difference_in_changes_between_members_as_percent_of_their_mean_size": 4.2}, "RPBE against r²SCAN+rVV10": {"on_each_member's_sign": {"agree": 3, "disagree": 0}, "on_each_pair's_order": {"agree": 3, "disagree": 0}, "mean_difference": -0.0823, "mean_absolute_difference_as_percent_of_the_mean_size": 8.1, "mean_absolute_difference_in_changes_between_members_as_percent_of_their_mean_size": 11.0}}}, {"quantity": "barrier for exchange with a surface atom, in eV", "methods_and_checks": ["Plane-wave PAW in the DFT code. Sites and paths were searched on a learned potential that was corrected to each member's first method, and were converged in every semilocal one, while any hybrid's values are single points. In an exchange the adatom takes a surface atom's place, and that atom becomes the adatom. On flat faces, mostly of metals, r²SCAN+rVV10's barriers have a median error of 26% against 87 measurements, which misses our mark of 20%."], "members": [{"member": "Ir(100)", "r²SCAN+rVV10": 1.286, "PBEsol": 1.42, "RPBE": 1.119}, {"member": "Ir(110)", "note": "Its own record lists a doubt.", "PBEsol": 0.893, "r²SCAN+rVV10": 0.862, "RPBE": 0.791}], "agreement": {"margin": 0.02, "all methods": {"on_each_member's_sign": {"agree": 2, "disagree": 0}, "on_each_pair's_order": {"agree": 1, "disagree": 0}}, "PBEsol against r²SCAN+rVV10": {"on_each_member's_sign": {"agree": 2, "disagree": 0}, "on_each_pair's_order": {"agree": 1, "disagree": 0}, "mean_difference": 0.0825, "mean_absolute_difference_as_percent_of_the_mean_size": 7.7, "mean_absolute_difference_in_changes_between_members_as_percent_of_their_mean_size": 24.3}, "RPBE against r²SCAN+rVV10": {"on_each_member's_sign": {"agree": 2, "disagree": 0}, "on_each_pair's_order": {"agree": 1, "disagree": 0}, "mean_difference": -0.119, "mean_absolute_difference_as_percent_of_the_mean_size": 11.1, "mean_absolute_difference_in_changes_between_members_as_percent_of_their_mean_size": 22.6}}}, {"quantity": "adsorption energy, in eV", "methods_and_checks": ["Plane-wave PAW in the DFT code. Sites and paths were searched on a learned potential that was corrected to each member's first method, and were converged in every semilocal one, while any hybrid's values are single points. An adsorption energy is from the clean slab and the free atom, and is negative where the atom binds. Against 26 measured adsorption energies of metal atoms, nearly all on metals, r²SCAN+rVV10's median error is 26% (0.53 eV; always guessing the measured median gives 15%), and it binds too strongly in 21. That misses our mark of 10%."], "members": [{"member": "Ir(100)", "r²SCAN+rVV10": -9.495, "PBEsol": -9.914, "RPBE": -8.443}, {"member": "Ir(110)", "note": "Its own record lists a doubt.", "PBEsol": -9.884, "r²SCAN+rVV10": -9.363, "RPBE": -8.325}, {"member": "Ir(111)", "r²SCAN+rVV10": -8.335, "PBEsol": -8.807, "RPBE": -7.446}], "agreement": {"margin": 0.02, "all methods": {"on_each_member's_sign": {"agree": 3, "disagree": 0}, "on_each_pair's_order": {"agree": 3, "disagree": 0}}, "PBEsol against r²SCAN+rVV10": {"on_each_member's_sign": {"agree": 3, "disagree": 0}, "on_each_pair's_order": {"agree": 3, "disagree": 0}, "mean_difference": -0.471, "mean_absolute_difference_as_percent_of_the_mean_size": 5.2, "mean_absolute_difference_in_changes_between_members_as_percent_of_their_mean_size": 8.8}, "RPBE against r²SCAN+rVV10": {"on_each_member's_sign": {"agree": 3, "disagree": 0}, "on_each_pair's_order": {"agree": 3, "disagree": 0}, "mean_difference": 0.993, "mean_absolute_difference_as_percent_of_the_mean_size": 11.0, "mean_absolute_difference_in_changes_between_members_as_percent_of_their_mean_size": 14.1}}}]}